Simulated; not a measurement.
{"formula": "Rb2PuI2Br4", "space_group": "C2/m", "property": "magnetic ground state among collinear orders", "method": {"name": "r²SCAN+U (U = 1 eV on Pu)", "program": "dft", "known_error": "Our tests don't give its error for the magnetic order of a compound of Np or Pu, and it can choose the wrong order, or give one to a crystal that really has none."}, "notes": ["The moments are spins alone, and a site's is that within a sphere whose radius is about 0.4 of its atom's shortest bond.", "The values with spin–orbit coupling rest on a further run, with no atom moved and the spins started along c. All the others leave it out. A small change in an actinide's spin doesn't show that the coupling matters little.", "The moments on plutonium are the spins alone, without the orbital moment, which opposes the spin and is usually as large or larger. The real moments on plutonium, and their order, may be quite different, or they may vanish."], "caution": "Some of these results are doubtful; see the notes after them.", "structure": {"cell": {"a": 13.92, "b": 7.803, "c": 8.058, "beta": 123.33}, "sites": [["Rb", "4i", 0.2403, 0, 0.7038], ["Pu", "2a", 0, 0, 0], ["I", "4i", 0.2554, 0, 0.1834], ["Br", "8j", 0.0381, 0.2447, 0.278]], "relaxed_in": "r²SCAN+U (U = 1 eV on Pu)", "starting_structure": "a calculated one from the Alexandria database"}, "values": {"magnetic_order": "antiferromagnetic", "kind_of_order_is_decided_in_this_method": true, "net_moment_μB_per_formula_unit": 0.0, "site_moments_μB": {"Pu": [4.1, -4.1], "I": [0.06, -0.06], "Br": [0.04, -0.04]}, "with_spin_orbit": {"sizes_of_spin_moments_μB": {"Pu": 3.88}}, "without_it_on_the_same_k_points": {"sizes_of_spin_moments_μB": {"Pu": 4.1}}, "list_of_orders": [{"order": "the ground state's order (spins opposed in none of the Pu–Pu pairs at 7.80 Å, all at 7.98 Å and all at 8.06 Å)", "energy_meV_per_magnetic_atom": -1.9}, {"order": "spins opposed in none of the Pu–Pu pairs at 7.80 Å, all at 7.98 Å and none at 8.06 Å", "energy_meV_per_magnetic_atom": -1.3}, {"order": "spins opposed in all of the Pu–Pu pairs at 7.80 Å, half at 7.98 Å and all at 8.06 Å", "energy_meV_per_magnetic_atom": -1.0}, {"order": "spins opposed in all of the Pu–Pu pairs at 7.80 Å, half at 7.98 Å and none at 8.06 Å", "energy_meV_per_magnetic_atom": -1.0}, {"order": "parallel spins", "energy_meV_per_magnetic_atom": 0}]}, "ground_state": {"method": "r²SCAN+U", "program": "dft", "energy_above_hull_meV_per_atom": 54}, "notes_on_the_results": {"notes": ["By their coarse meshes of k-points, the list's energies can be several meV off.", "The crystal's relaxation began in space group I4/mmm with 9 atoms in the primitive cell, and didn't keep that symmetry.", "Spins are parallel out to 7.80 Å, and opposed in all of the Pu–Pu pairs at 7.98 Å and in all at 8.06 Å. With its spins parallel, the net moment is 4.00 μB per formula unit, which counts the spin outside the spheres too.", "This is the lowest state found from six collinear starts. The list's distances and energies, per Pu, are from rougher runs with fewer k-points, on the structure relaxed from parallel spins. With the full k-points, and relaxed only where that promised a gain, this state lies 1.9 meV per Pu below parallel spins. Relaxing this order promised next to no gain, so its structure is the one to which the parallel start relaxed. The list leaves out further states, from +0.4 up.", "The electrons with a U may settle in several states, and this is the lowest that a search found in this cell. The orbitals with a U have less symmetry than the starting structure, and the atoms were free to follow. An order of f orbitals can distort a crystal far more here than it really does."]}}